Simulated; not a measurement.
{"formula": "Sn2S3", "space_group": "Pnma", "property": "Seebeck coefficient against doping and temperature", "of": {"carriers": "holes"}, "method": {"name": "Boltzmann equation at a constant relaxation time, on HSE06's bands with spin–orbit coupling, as our own script fitted them to its levels and r²SCAN's", "program": "The DFT code and BoltzTraP2 26.3.1", "known_error": "In our tests on 16 doped crystals with gaps under 1 eV in r²SCAN, it missed 66 measured coefficients by 20 μV/K in the median, and nine in ten by under 70. Our checks add no k-points between the lines that a note describes, so a value can occasionally be off by several times what they show, above all where many bands cross near an edge, as in a supercell."}, "notes": ["Each mass is that of one parabolic band with as many holes and the same conductivity or Seebeck coefficient. Those are of the holes alone, and count the undoped crystal's own among them.", "The values without an axis are for grains of all orientations side by side.", "While one sign of carrier conducts, the coefficient depends on how the relaxation time changes with energy, and not on its length. The second set of values has scattering in proportion to the density of states, which in doped crystals missed measurements by more, nearly always falling short, and sometimes had the wrong sign.", "The highest power factor is sought among the dopings of 10¹⁷ to 10²¹ per cm³ that give the coefficient the carriers' own sign, and leave the Fermi level within 0.5 eV of the gap.", "Doping only moves the Fermi level in the static crystal's bands, which is crude at 10²¹ per cm³. Phonon drag and polarons are left out, and whether the crystal can be so doped or so heated isn't calculated."], "caution": "Some of these results are doubtful; see the notes after them.", "structure": {"cell": {"a": 8.974, "b": 3.758, "c": 14.084}, "sites": [["Sn", "4c", 0.0213, 0.25, 0.1682], ["Sn", "4c", 0.163, 0.25, 0.5517], ["S", "4c", 0.0199, 0.25, 0.3935], ["S", "4c", 0.1633, 0.25, 0.996], ["S", "4c", 0.2844, 0.25, 0.7122]], "relaxed_in": "r²SCAN+rVV10", "starting_structure": "a measured one from the Crystallography Open Database"}, "values": {"net_doping_per_cm3": [1e+18, 1e+19, 1e+20, 1e+21], "seebeck_coefficient_microvolt_per_K": {"300 K": [541, 345, 161, 29], "600 K": [621, 423, 228, 58], "900 K": [628, 462, 265, 82]}, "seebeck_coefficient_with_scattering_by_density_of_states_microvolt_per_K": {"300 K": [494, 300, 132, 20], "600 K": [592, 395, 206, 43], "900 K": [620, 439, 244, 62]}, "seebeck_coefficient_by_axis_microvolt_per_K": {"a": {"300 K": [536, 339, 157, 24], "600 K": [616, 418, 223, 49], "900 K": [645, 454, 257, 68]}, "b": {"300 K": [556, 359, 172, 37], "600 K": [636, 438, 242, 73], "900 K": [636, 480, 284, 102]}, "c": {"300 K": [533, 336, 149, 13], "600 K": [600, 402, 205, 30], "900 K": [511, 434, 237, 51]}}, "conductivity_over_relaxation_time_1e18_per_ohm_m_s": {"300 K": [0.034, 0.34, 3.2, 26], "600 K": [0.031, 0.31, 3.0, 25], "900 K": [0.03, 0.29, 2.8, 24]}, "conductivity_over_relaxation_time_by_axis_1e18_per_ohm_m_s": {"a": {"300 K": [0.059, 0.59, 5.4, 40], "600 K": [0.052, 0.51, 5.0, 39], "900 K": [0.048, 0.47, 4.6, 36]}, "b": {"300 K": [0.03, 0.3, 3.1, 32], "600 K": [0.031, 0.31, 3.1, 32], "900 K": [0.033, 0.31, 3.1, 32]}, "c": {"300 K": [0.012, 0.12, 1.1, 5.6], "600 K": [0.0096, 0.096, 0.9, 5.3], "900 K": [0.0088, 0.08, 0.77, 4.8]}}, "undoped_seebeck_coefficient_microvolt_per_K": {"600 K": -233, "900 K": -163}, "undoped_seebeck_coefficient_with_scattering_by_density_of_states_microvolt_per_K": {"600 K": 174, "900 K": 118}, "undoped_seebeck_coefficient_by_axis_microvolt_per_K": {"a": {"600 K": 654, "900 K": 429}, "b": {"600 K": -420, "900 K": -281}, "c": {"600 K": -878, "900 K": -631}}, "undoped_conductivity_over_relaxation_time_1e18_per_ohm_m_s": {"600 K": 9.1e-05, "900 K": 0.008}, "undoped_conductivity_over_relaxation_time_by_axis_1e18_per_ohm_m_s": {"a": {"600 K": 8.1e-05, "900 K": 0.0071}, "b": {"600 K": 0.00011, "900 K": 0.01}, "c": {"600 K": 8e-05, "900 K": 0.0064}}, "undoped_carriers_of_each_sign_per_cm3": {"600 K": 1200000000000000.0, "900 K": 1.2e+17}, "fermi_level_below_the_valence_band_top_eV": {"300 K": [-0.1, -0.04, 0.04, 0.25], "600 K": [-0.25, -0.13, 0.0, 0.25], "900 K": [-0.42, -0.24, -0.06, 0.24]}, "conductivity_mass_in_electron_masses": {"300 K": [0.83, 0.84, 0.89, 1.1], "600 K": [0.92, 0.92, 0.94, 1.1], "900 K": [0.98, 0.98, 1.0, 1.2]}, "seebeck_mass_in_electron_masses": {"300 K": [1.5, 1.5, 1.5, 0.96], "600 K": [1.3, 1.3, 1.3, 0.98], "900 K": [1.2, 1.2, 1.2, 0.95]}, "highest_power_factor_over_relaxation_time_1e10_W_per_m_K2_s": {"300 K": 8.3, "600 K": 17, "900 K": 25}, "doping_at_that_power_factor_per_cm3": {"300 K": 1e+20, "600 K": 2e+20, "900 K": 3e+20}, "seebeck_coefficient_at_that_power_factor_microvolt_per_K": {"300 K": 148, "600 K": 166, "900 K": 172}, "gap_of_these_bands_eV": 1.23}, "ground_state": {"method": "r²SCAN+rVV10", "program": "dft", "energy_above_hull_meV_per_atom": 0, "magnetic_order": "none"}, "notes_on_the_results": {"notes": ["The bands are r²SCAN's, corrected by a fit to HSE06's own levels at 36 k-points. Near the edges the fit misses a point that is left out of it by about 3 meV, on average.", "The bands have a gap of 1.23 eV, against a gap of 0.84 eV in r²SCAN with spin–orbit coupling.", "The sums count the calculated bands' states within 1.2 eV of the band edges, with BoltzTraP2's limit on the Fermi function's argument (fd._FD_XMAX) set to 60. For the second set, our script finds the mean squared velocity at each energy in bins of 0.005 meV, on up to eight randomly shifted k-meshes.", "BoltzTraP2 interpolated the bands from 969 k-points that symmetry leaves distinct, and misses further points near the edges by about 1 meV. The crystal's lattice planes lie up to 14.1 Å apart, so each k-point near a band edge was put on a line of 16 across the zone, at right angles to those planes. As a check, the sums were repeated with lines of half as many, and with a Fourier series that is smoother from one line to the next, each time with other random shifts. That changes the given tables of Seebeck coefficients and conductivities by 5% or less, with a coefficient's size taken as at least 86 μV/K and at most 500.", "The undoped crystal's own electrons and holes change the coefficient by 10 μV/K or more up to 10¹⁸ per cm³ at 900 K, and the second set's often at heavier doping and lower temperature too. Those values hang on the gap, and on giving electrons and holes the same relaxation time.", "The undoped values hang on the gap, and the coefficient above all on the assumption that electrons and holes have the same relaxation time. At 600 and 900 K the two sets disagree even in its sign, so the bands alone don't settle it. At 600 K they hold only for a perfect crystal, since a real one's defects can outnumber so few carriers. At 300 K so few carriers cross the gap that they aren't given.", "The remaining notes are on the crystal's structure and ground state.", "At its size, the gap in r²SCAN+rVV10 is typically 20 to 40% too narrow, by our tests, and can be under half the real one."]}, "run_times": {"this_property": ["r²SCAN single point, 2 runs (20 atoms): 13 s (20 k-points) and 23 s (84 k-points) on 4 vCPUs (AMD EPYC).", "r²SCAN single point with band energies, 3 runs (20 atoms, 48 k-points): from 8 s (bands at 18 k-points) to 13 s (bands at 75 k-points) on 16 vCPUs (AMD EPYC), summing to 31 s.", "r²SCAN single point with band energies (20 atoms, 48 k-points, bands at 5 k-points): 23 s on 4 vCPUs (AMD EPYC).", "r²SCAN+SOC single point with band energies, 17 runs (20 atoms, 42 k-points): from 18 s (bands at 6 k-points) to 13 min (bands at 81 k-points) on 16 vCPUs, summing to 36 min.", "Gaussian-process model of a hybrid's correction to the bands, 3 runs: 1 to 2 s each on 4 vCPUs (AMD EPYC), summing to 4 s.", "HSE06+SOC single point with band energies, 4 runs (20 atoms, 10 k-points, light settings): from 97 s (bands at 6 k-points) to 2.0 min (bands at 9 k-points) on 32 vCPUs (AMD EPYC), summing to 7.3 min.", "BoltzTraP2, band interpolation and Boltzmann transport, 3 runs (20 atoms, 9 bands): from 19 s to 24 s (both of those: 969 irreducible k-points) on 4 vCPUs (AMD EPYC), summing to 65 s.", "Together these used 14 vCPU-hours."]}}